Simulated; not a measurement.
{"formula": "K2Tl2Te2Se", "space_group": "C2/m", "property": "electric field gradients and quadrupole couplings", "method": {"name": "r²SCAN+rVV10", "program": "dft", "known_error": "These runs use's own PAW data, which differ from the ground state's."}, "notes": ["The gradients are for atoms at rest. Vzz is the tensor's principal value of largest size. A coupling is the size of eQVzz/h, for the isotope's tabulated quadrupole moment Q (Stone, IAEA, INDC(NDS)-0833, 2021).", "Spin–orbit coupling is left out, which can move the gradients at and beside Tl and Te. In our tests it moved some heavy elements' by next to nothing, and Bi's in Bi₂Se₃ by over half.", "We haven't compared a gradient at Tl with measurement, so the known error doesn't cover it."], "caution": "Some of these results are doubtful; see the notes after them.", "structure": {"cell": {"a": 15.576, "b": 4.558, "c": 8.595, "beta": 120.54}, "sites": [["K", "4i", 0.4665, 0, 0.2361], ["Tl", "4i", 0.1947, 0, 0.2803], ["Te", "4i", 0.157, 0, 0.6142], ["Se", "2a", 0, 0, 0]], "relaxed_in": "r²SCAN+rVV10", "starting_structure": "a calculated one from the Alexandria database"}, "values": {"sites": {"K": {"Vzz_1e21_V_per_m2": 2.17, "asymmetry": 0.18, "Vzz_axis": "at 87° to its shortest bond (to Se)", "isotope": "39K", "quadrupole_coupling_size_MHz": 3.16, "highest_NQR_line_MHz": 1.59}, "Tl": {"Vzz_1e21_V_per_m2": -19.7, "asymmetry": 0.99}, "Te": {"Vzz_1e21_V_per_m2": -15.9, "asymmetry": 0.03}, "Se": {"Vzz_1e21_V_per_m2": 50.6, "asymmetry": 0.0}}}, "ground_state": {"method": "r²SCAN+rVV10", "program": "dft", "energy_above_hull_meV_per_atom": 59, "magnetic_order": "none"}, "notes_on_the_results": {"notes": ["At Tl, Te and Se, a coarser mesh of k-points may change the gradient by up to a quarter, or by 0.04 × 10²¹ V/m² where it is small.", "Where the asymmetry is near 1, Vzz's sign and axis say little.", "The remaining notes are on the crystal's structure and ground state.", "The ground state's bands, in r²SCAN+rVV10, touch or overlap only slightly, and that functional can close a real gap."]}, "run_times": {"this_property": ["r²SCAN+rVV10 single point with electric field gradients (7 atoms, 1,512 k-points): 66 s on 16 vCPUs (Intel Xeon).", "r²SCAN+rVV10 single point with electric field gradients on a coarser k-mesh as a check (7 atoms, 784 k-points): 40 s on 4 vCPUs (Intel Xeon).", "Together these used 20 vCPU-minutes."]}}